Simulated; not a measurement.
{"formula": "Y12Co5Ga", "space_group": "Immm", "property": "electric field gradients and quadrupole couplings", "method": {"name": "r²SCAN", "program": "dft", "known_error": "In our tests on 74 crystals, none a known magnet or with a U, 83 quadrupole couplings lay typically 10% from the measured ones, but small ones can be far off, and in four salts with nearly degenerate d orbitals Fe's Mössbauer splittings were mostly 1.6 to 3 times too large."}, "notes": ["The gradients are for atoms at rest. Vzz is the tensor's principal value of largest size. A coupling is the size of eQVzz/h, for the isotope's tabulated quadrupole moment Q (Stone, IAEA, INDC(NDS)-0833, 2021). A site's number counts its element's sites in the structure's order.", "The gradients are those of the magnetic state, whose order, uneven filling of the orbitals or slight distortion can give a site a gradient or an asymmetry that the structure's symmetry forbids. Where it makes a site's atoms differ, the largest is given. An NQR line leaves out the hyperfine field of that order, which would split it.", "The remaining notes are on the crystal's structure and ground state.", "r²SCAN puts the magnetic metals Cr, Fe and Co too low in energy beside many of their compounds, so one that has been made can seem unstable, most of all where that element is among its competing phases.", "r²SCAN can give a metal moments that are too large, or that the real one lacks, and can choose the wrong order."], "caution": "Some of these results are doubtful; see the notes after them.", "values": {"sites": {"Y1": {"Vzz_1e21_V_per_m2": 5.41, "asymmetry": 0.36}, "Y2": {"Vzz_1e21_V_per_m2": -2.32, "asymmetry": 0.68}, "Y3": {"Vzz_1e21_V_per_m2": -5.32, "asymmetry": 0.12}, "Co1": {"Vzz_1e21_V_per_m2": -4.54, "asymmetry": 0.32, "isotope": "59Co", "quadrupole_coupling_size_MHz": 46.2, "highest_NQR_line_MHz": 9.79}, "Co2": {"Vzz_1e21_V_per_m2": -2.5, "asymmetry": 0.41, "isotope": "59Co", "quadrupole_coupling_size_MHz": 25.4, "highest_NQR_line_MHz": 5.35}, "Co3": {"Vzz_1e21_V_per_m2": 7.27, "asymmetry": 0.48, "isotope": "59Co", "quadrupole_coupling_size_MHz": 73.8, "highest_NQR_line_MHz": 15.4}, "Ga": {"Vzz_1e21_V_per_m2": 3.34, "asymmetry": 0.93, "Vzz_axis": "along b", "isotope": "69Ga", "quadrupole_coupling_size_MHz": 13.8, "highest_NQR_line_MHz": 7.84}}}, "structure": {"cell": {"a": 9.407, "b": 9.515, "c": 9.836}, "sites": [["Y", "8l", 0, 0.1951, 0.2201], ["Y", "8m", 0.2981, 0, 0.3182], ["Y", "8n", 0.285, 0.1819, 0], ["Co", "2a", 0, 0, 0], ["Co", "4g", 0, 0.3813, 0], ["Co", "4j", 0.5, 0, 0.1094], ["Ga", "2c", 0.5, 0.5, 0]], "relaxed_in": "r²SCAN", "starting_structure": "a calculated one from the Alexandria database"}, "ground_state": {"method": "r²SCAN", "program": "dft", "energy_above_hull_meV_per_atom": 8, "magnetic_order": "antiferromagnetic"}, "notes_on_the_results": {"notes": ["By Löwdin's projections, Ga's p orbital along the axis of Vzz holds 0.92 electrons, and the two across it 0.95 each on average. These counts move charge from anions to cations, so they compare only between sites with like neighbours, and to about 0.03 electron. In our tests an imbalance of under 0.2 electron followed the gradient poorly.", "At Y1, Y2, Y3, Co1, Co2 and Co3, a coarser mesh of k-points may change the gradient by up to a quarter, or by 0.04 × 10²¹ V/m² where it is small.", "Where the asymmetry is near 1, Vzz's sign and axis say little."]}, "run_times": {"this_property": ["r²SCAN single point with electric field gradients, 2 runs (36 atoms, spin-polarised): 1.7 min (54 k-points) and 3.2 min (128 k-points) on 16 vCPUs (AMD EPYC).", "r²SCAN single point (36 atoms, 108 k-points, spin-polarised): 3.0 min on 16 vCPUs (AMD EPYC).", "Together these used 2.1 vCPU-hours."]}}